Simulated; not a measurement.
{"formula": "CuNi5S8", "space_group": "F-43m", "property": "Bader charges", "method": {"name": "r²SCAN, with Bader's analysis of the density", "program": "our DFT code", "known_error": "In our tests on over 100 crystals, our DFT code's and VASP's mean charges of an element differed by 0.01 e in the median, and by about 0.3 e at most, in perchlorates, where our DFT code's match a calculation with all the electrons."}, "notes": ["Sites are numbered by element in the order of the structure's list, and are given only where an element's atoms differ by 0.05 e or more.", "A Bader charge is not an oxidation state: in a salt it's usually smaller, and in an alloy it also counts how the atoms share the space.", "Our own script averages the atoms' charges, and gives any maximum of the density on a bond between two like atoms of a non-metal or metalloid to those atoms.", "Electrons between the atoms, as in an electride, count as an atom's unless the density has a maximum there.", "The remaining notes are on the crystal's structure and ground state.", "Without a U, r²SCAN can turn an insulating sulfide or selenide with moments into a metal, as r²SCAN did GaV₄S₈ in our tests, though most such metals had no gap in HSE06 either.", "r²SCAN can give a metal moments that are too large, or that the real one lacks, and can choose the wrong order."], "values": {"mean_charges_e": {"Cu": 0.6, "Ni": 0.73, "S": -0.53}, "charges_of_unlike_sites_e": {"Ni1": 0.59, "Ni2": 0.76}, "mean_basin_volumes_Å3": {"Cu": 12.9, "Ni": 9.9, "S": 18.9}}, "structure": {"cell": {"a": 9.487}, "sites": [["Cu", "4a", 0, 0, 0], ["Ni", "4c", 0.25, 0.25, 0.25], ["Ni", "16e", 0.6249, 0.6249, 0.6249], ["S", "16e", 0.3836, 0.3836, 0.3836], ["S", "16e", 0.8644, 0.8644, 0.8644]], "relaxed_in": "r²SCAN", "starting_structure": "a calculated one from the Alexandria database"}, "ground_state": {"method": "r²SCAN", "program": "our DFT code", "energy_above_hull_meV_per_atom": 4, "magnetic_order": "ferrimagnetic"}, "run_times": {"this_property": ["Our DFT code, r²SCAN single point with Bader charges (14 atoms, 432 k-points, spin-polarised): 98 s on 4 vCPUs (AMD EPYC)."]}}